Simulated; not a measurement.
{"formula": "Ba2CuZnMn2F14", "space_group": "C2/c", "property": "magnetic ground state among collinear orders", "method": {"name": "r²SCAN+U (U = 3 eV on Cu and 1.7 eV on Mn)", "program": "dft", "known_error": "On oxides and halides with a U in our tests, it told rightly whether a magnet has a net moment or is an antiferromagnet in 158 of 184, missed measured ordered moments by 0.3 μB on average, and gave an order to 10 of 11 that really have none. Its competing phases and elements may have used any of our builds. Put on one zero, their energies agreed within 0.13 meV per atom in nine of ten, but about one magnetic run in fifty ended in another state."}, "notes": ["The moments are spins alone, and a site's is that within a sphere whose radius is about 0.4 of its atom's shortest bond.", "A label such as F2 counts that element's sites, in the structure's order.", "In our tests on five chlorides and bromides, the gap in r²SCAN with a U was up to 1.5 eV too narrow. We have tested no fluoride, whose gap may be several eV too narrow.", "Where Cu is beyond divalent, the gap and the moments can be false: r²SCAN with a U gave both to LaCuO₃, whose films are paramagnetic metals (Wang et al., arXiv:2504.07369, 2025)."], "caution": "Some of these results are doubtful; see the notes after them.", "structure": {"cell": {"a": 13.698, "b": 5.269, "c": 14.527, "beta": 93.05}, "sites": [["Ba", "8f", 0.1865, 0.4412, 0.1256], ["Cu", "4a", 0, 0, 0], ["Zn", "4e", 0, 0.9485, 0.25], ["Mn", "8f", 0.1183, 0.4936, 0.3747], ["F", "8f", 0.0044, 0.3962, 0.6624], ["F", "8f", 0.0481, 0.064, 0.127], ["F", "8f", 0.0774, 0.2969, 0.4907], ["F", "8f", 0.1133, 0.2171, 0.291], ["F", "8f", 0.1357, 0.2223, 0.9556], ["F", "8f", 0.1647, 0.2684, 0.7714], ["F", "8f", 0.2455, 0.4153, 0.4082]], "relaxed_in": "r²SCAN+U (U = 3 eV on Cu and 1.7 eV on Mn)", "starting_structure": "a calculated one from the Materials Project"}, "values": {"magnetic_order": "ferrimagnetic", "kind_of_order_is_decided_in_this_method": false, "net_moment_μB_per_formula_unit": 7.0, "magnetisation_T": 0.31, "site_moments_μB": {"Cu": -0.79, "Mn": 3.26, "F2": -0.04, "F6": 0.05}, "list_of_orders": [{"order": "the ground state's order (spins opposed in all of the Cu–Mn pairs at 3.60 Å, none of the Mn–Mn pairs at 4.73 Å and all of the Cu–Mn pairs at 5.45 Å)", "energy_meV_per_magnetic_atom": -11.9}, {"order": "spins opposed in all of the Cu–Mn pairs at 3.60 Å, none of the Mn–Mn pairs at 4.73 Å and none of the Cu–Mn pairs at 5.45 Å", "energy_meV_per_magnetic_atom": -11.8}, {"order": "spins opposed in all of the Cu–Mn pairs at 3.60 Å, all of the Mn–Mn pairs at 4.73 Å and all of the Cu–Mn pairs at 5.45 Å", "energy_meV_per_magnetic_atom": -11.7}, {"order": "parallel spins", "energy_meV_per_magnetic_atom": 0}]}, "ground_state": {"method": "r²SCAN+U", "program": "dft", "energy_above_hull_meV_per_atom": 22}, "notes_on_the_results": {"notes": ["By their coarse meshes of k-points, the list's energies can be several meV off.", "The magnetic order is undecided, since the lowest states are too close to rank with confidence. One of them has opposed spins and no net moment, and the values are for another. Spins are opposed in all of the Cu–Mn pairs at 3.61 Å and in all at 3.66 Å.", "This is the lowest state found from 20 collinear starts. The list's distances and energies, per Cu or Mn atom, are from rougher runs with fewer k-points, on the structure relaxed from parallel spins. With the two compared states relaxed and with the full k-points, this state lies 12.5 meV per Cu or Mn atom below parallel spins. The list leaves out further states, from −11.7 up.", "The electrons with a U may settle in several states, and this is the lowest that a search found in this cell."]}}